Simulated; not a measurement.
{"formula": "CaFe3O5", "space_group": "Cmcm", "property": "dielectric response", "method": {"name": "r²SCAN+U (U = 2.5 eV on Fe) finite displacements for the vibrations and the Born charges, by forces and Berry phases, and HSE06 perturbation theory for the electronic permittivity, at 0 K, in its magnetic order and averaged over that order's domains", "program": "dft", "known_error": "In our tests of this method on magnetic insulators in which HSE06 gave a value, most of them with a U, the electronic permittivity was typically 5% from the measured one (12 crystals, whose mean errors reached 10%), and the static one typically 7% (15, many measured at room temperature, whose mean errors reached 21%)."}, "notes": ["Perturbation theory here doesn't take r²SCAN with spin, so the electronic permittivity is HSE06's, on the same structure.", "The indices and the reflectance, at normal incidence, hold well below the gap and above the vibrations, and the polarisability is by Clausius and Mossotti's relation. A single permittivity is a mean over directions, and the single index and the reflectance follow from the mean electronic permittivity. The principal indices are listed lowest first, and the birefringence is their spread.", "Tensors have x along a and y in the plane of a and b, and a Born tensor is that of the atom at its site's listed position, with a row for each direction of the field. An element's sites are numbered in the structure's order.", "The listed frequencies are harmonic, at Γ and transverse, with each degenerate set given once. Stability away from Γ wasn't calculated.", "The remaining notes are on the crystal's structure and ground state.", "In our tests on oxides, the gap in r²SCAN with a U missed measured ones by 0.5 eV on average, and was about as often too wide as too narrow.", "r²SCAN+U can choose the wrong magnetic order, or give one to a crystal that really has none."], "caution": "The crystal's structure or ground state is in some doubt; see the notes after the results.", "structure": {"cell": {"a": 3.032, "b": 10.109, "c": 12.585}, "sites": [["Ca", "4c", 0, 0.4784, 0.25], ["Fe", "4a", 0, 0, 0], ["Fe", "8f", 0, 0.2669, 0.6101], ["O", "4c", 0, 0.8074, 0.25], ["O", "8f", 0, 0.0969, 0.1357], ["O", "8f", 0, 0.3486, 0.0529]], "relaxed_in": "r²SCAN+U (U = 2.5 eV on Fe)", "starting_structure": "a measured one from the Crystallography Open Database"}, "values": {"static_permittivity": 22.2, "electronic_permittivity": 5.37, "ionic_permittivity": 16.8, "refractive_index": 2.32, "principal_refractive_indices": [2.299, 2.314, 2.342], "birefringence": 0.043, "reflectance_below_the_gap": 0.158, "electronic_polarisability_Å3_per_formula_unit": 13.7, "static_permittivity_tensor": [[22.7, 0, 0], [0, 18.5, 0], [0, 0, 25.5]], "electronic_permittivity_tensor": [[5.35, 0, 0], [0, 5.48, 0], [0, 0, 5.28]], "born_charges_e": [{"site": "Ca", "mean": 2.61, "tensor": [[2.41, 0, 0], [0, 2.89, 0], [0, 0, 2.52]]}, {"site": "Fe1", "mean": 2.1, "tensor": [[1.96, 0, 0], [0, 2.4, 1.16], [0, 0.49, 1.94]]}, {"site": "Fe2", "mean": 3.74, "tensor": [[4.14, 0, 0], [0, 3.18, -0.2], [0, -0.21, 3.89]]}, {"site": "O1", "mean": -2.43, "tensor": [[-1.57, 0, 0], [0, -1.99, 0], [0, 0, -3.73]]}, {"site": "O2", "mean": -2.47, "tensor": [[-2.74, 0, 0], [0, -2.63, -0.1], [0, 0.15, -2.02]]}, {"site": "O3", "mean": -2.41, "tensor": [[-2.8, 0, 0], [0, -2.19, -0.16], [0, 0.17, -2.23]]}], "infrared_active_frequencies_cm-1": [80, 140, 163, 167, 174, 191, 207, 239, 272, 273, 304, 310, 341, 355, 360, 376, 381, 482, 488, 506, 532, 599, 634], "permittivity_that_each_adds": [1.77, 0.0, 0.44, 0.73, 0.62, 1.53, 0.09, 0.43, 1.01, 1.72, 4.89, 0.62, 0.0, 0.51, 0.24, 0.16, 1.38, 0.25, 0.0, 0.27, 0.0, 0.03, 0.15], "other_optical_frequencies_cm-1": [80, 113, 121, 143, 146, 163, 169, 195, 254, 281, 294, 298, 302, 316, 331, 336, 339, 347, 361, 373, 390, 394, 439, 460, 528, 548, 564, 698], "highest_polar_longitudinal_frequency_cm-1": 710}, "ground_state": {"method": "r²SCAN+U", "program": "dft", "energy_above_hull_meV_per_atom": 0, "magnetic_order": "antiferromagnetic"}, "notes_on_the_results": {"notes": ["Of the 16.8 that the ions add to the mean permittivity, 4.89 comes from the vibration at 304 cm⁻¹ (kinetic energy 69% O, 18% Ca and 13% Fe), 1.77 from that at 80 cm⁻¹ (58% Fe and 33% O) and 1.72 from that at 273 cm⁻¹ (56% O and 41% Fe). The polar vibrations' mean frequency, weighted by what each adds and taken over inverse squares, is 183 cm⁻¹.", "The lowest optical vibration's kinetic energy is 83% Fe and 17% O, and the highest one's 86% O and 11% Fe.", "The structure's symmetry forbids piezoelectricity.", "For comparison, the crystal was relaxed again and calculated wholly in PBEsol, with a U of 3.5 eV on Fe. Its volume there is 1.1% smaller. That gives a mean electronic permittivity of 7.10 and a static one of 26.1, with the lowest vibration at 76 cm⁻¹. That relaxation, and any run in PBEsol with phonons or Berry phases, count in this record's times, but not in its values.", "The remaining notes are on the crystal's structure and ground state.", "The lowest calculated mixture of competing phases rests on the fitted energy of Fe, with which that metal's compounds are usually off by 0.1 eV for each of its atoms, and seldom by over 0.3. Alloys and other metal-rich compounds of Fe are left out in r²SCAN+U, and one of them might lower the mixture.", "In its magnetic order, a distortion shifts atoms by up to 0.01 Å, which is averaged out in the structure that is given."]}, "run_times": {"this_property": ["r²SCAN+U finite-difference Γ-point phonons with their ground state (36 atoms, 40 k-points, spin-polarised): 72 min on 16 vCPUs (AMD EPYC).", "r²SCAN+U single point with Berry-phase polarisation, 30 runs (36 atoms, 90 k-points, spin-polarised): 4.2 to 9.3 min each on 16 vCPUs, summing to 3.6 h.", "HSE06 single point (36 atoms, 12 k-points, spin-polarised): 14 min on 16 vCPUs (Intel Xeon).", "HSE06 DFPT permittivity and Born charges with their ground state (36 atoms, 12 k-points, spin-polarised): 34 min on 32 vCPUs (AMD EPYC).", "PBEsol+U single point, 2 runs (36 atoms, 24 k-points, spin-polarised): 17 to 21 s each on 4 vCPUs (AMD EPYC).", "PBEsol+U single point (36 atoms, 96 k-points, spin-polarised): 31 s on 16 vCPUs (AMD EPYC).", "PBEsol+U search for the lowest filling of the orbitals (36 atoms, 10 k-points, spin-polarised, light settings): 85 s on 4 vCPUs (AMD EPYC).", "PBEsol+U relaxation (36 atoms, 24 k-points, spin-polarised, 6 steps): 15 s on 16 vCPUs (AMD EPYC).", "PBEsol+U single point with band energies, 2 runs (36 atoms, 96 k-points, spin-polarised): 34 s (bands at 31 k-points) and 58 s (bands at 76 k-points) on 16 vCPUs (AMD EPYC).", "PBEsol+U DFPT Γ-point phonons, permittivity and Born charges with their ground state (36 atoms, 60 k-points, 144-point k-mesh for the field's response in a reduced basis, spin-polarised): 89 min on 32 vCPUs (AMD EPYC).", "Together these used 147 vCPU-hours."]}}